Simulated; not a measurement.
{"formula": "Ni3Ge", "space_group": "Pm-3m", "property": "Bader charges", "method": {"name": "r²SCAN, with Bader's analysis of the density", "program": "our DFT code", "known_error": "In our tests on over 100 crystals, our DFT code's and VASP's mean charges of an element differed by 0.01 e in the median, and by about 0.3 e at most, in perchlorates, where our DFT code's match a calculation with all the electrons."}, "notes": ["A Bader charge is not an oxidation state: in a salt it's usually smaller, and in an alloy it also counts how the atoms share the space.", "Our own script averages the atoms' charges, and gives any maximum of the density on a bond between two like atoms of a non-metal or metalloid to those atoms.", "Electrons between the atoms, as in an electride, count as an atom's unless the density has a maximum there."], "caution": "The crystal's structure or ground state is in some doubt; see the notes after the results.", "structure": {"cell": {"a": 3.533}, "sites": [["Ni", "3c", 0, 0.5, 0.5], ["Ge", "1a", 0, 0, 0]], "relaxed_in": "r²SCAN", "starting_structure": "a calculated one from the Materials Project"}, "values": {"mean_charges_e": {"Ni": -0.08, "Ge": 0.23}, "mean_basin_volumes_Å3": {"Ni": 10.6, "Ge": 12.3}}, "ground_state": {"method": "r²SCAN", "program": "our DFT code", "energy_above_hull_meV_per_atom": 0, "magnetic_order": "none"}, "notes_on_the_results": {"notes": ["The remaining notes are on the crystal's structure and ground state.", "Learned potentials relaxed some other structures of this formula and put them higher, and DFT didn't calculate them, so one may still be lower."]}, "run_times": {"this_property": ["Our DFT code, r²SCAN single point with Bader charges (4 atoms, 4,394 k-points, spin-polarised): 67 s on 4 vCPUs (Intel Xeon)."]}}